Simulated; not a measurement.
{"formula": "LiSb3O4I2", "space_group": "Amm2", "property": "refractive index and optical absorption", "method": {"name": "r²SCAN by independent particles, moved to HSE06's gap, without excitons, local fields, phonons or spin–orbit coupling", "program": "dft", "known_error": "In our tests on 54 crystals with direct gaps over 1.2 eV, it missed the refractive index measured below the gap by 3% on average, while Abbe numbers were about a quarter too high, and absorption near the edge was often only half the measured."}, "notes": ["If p, d or f levels of Sb and I form a band edge, spin–orbit coupling mixes them, which can shrink the spread between polarisations.", "The onsets share the error of HSE06's gap. In our tests on 31 oxides and halides of Zn, Cd, Ga, In, Ge, Sn or Sb, HSE06's gap was nearly always narrower than the measured one, by 0.55 eV on average.", "Coordinates of k are in the reciprocal axes of the conventional cell.", "The remaining notes are on the crystal's structure and ground state.", "The gap in r²SCAN is typically 20 to 30% too narrow, by our tests.", "With spin–orbit coupling a gap in r²SCAN is usually too narrow, so it needn't be nearer the real one than the gap without."], "caution": "Some of these results are doubtful; see the notes after them.", "values": {"refractive_index_at_long_wavelengths": 2.57, "electronic_permittivity": 6.61, "refractive_index_at_589_nm": 2.8, "refractive_index_at_589_nm_by_polarisation": {"along a": 2.85, "along b": 2.87, "along c": 2.66}, "birefringence_at_long_wavelengths": 0.16, "birefringence_at_589_nm": 0.214, "abbe_number": null, "onset_of_direct_absorption_at_1_per_μm_eV": 2.76, "onset_above_band_gap_eV": 0.63, "onset_of_direct_absorption_at_10_per_μm_eV": 3.06, "direct_absorption_at_589_nm_per_μm": 0, "efficiency_of_an_ideal_solar_cell_0.5_μm_thick_by_direct_absorption_percent": 5.6}, "structure": {"cell": {"a": 5.427, "b": 5.447, "c": 13.203}, "sites": [["Li", "2a", 0, 0, 0], ["Sb", "2a", 0, 0, 0.3638], ["Sb", "2b", 0.5, 0, 0.5259], ["Sb", "2b", 0.5, 0, 0.8654], ["O", "8f", 0.2572, 0.2416, 0.4445], ["I", "2a", 0, 0, 0.7069], ["I", "2b", 0.5, 0, 0.1923]], "relaxed_in": "r²SCAN", "starting_structure": "a calculated one, made by putting other elements into a structure from the Materials Project or the Crystallography Open Database and relaxing it with the learned potential PET-OMat"}, "ground_state": {"method": "r²SCAN", "program": "dft", "energy_above_hull_meV_per_atom": 62, "magnetic_order": "none"}, "notes_on_the_results": {"notes": ["Every transition is moved up by 0.45 eV, which makes the least direct gap 2.74 eV, as in HSE06. The band gap in HSE06 is 2.14 eV, and without phonons nothing is absorbed between the two.", "The transition across r²SCAN's least direct gap, at a point near k = (0.04, 0, 1), is allowed: its Kane energy 2|p|²/m is 1.25 eV, as a mean over polarisations (3.4 along a, 0.00 along b and 0.36 along c).", "Some polarisation reaches 1 per μm at 2.74 eV, and at 2.86 eV all of them do, a spread of 0.12 eV. By axis, it is first reached at 2.74 eV along a, 2.78 eV along b and 2.86 eV along c.", "Up to 10 eV, the mean ε₂, smoothed by 0.1 eV, has peaks of 7.0 at 3.8 eV, 11 at 5.8 eV and 4.7 at 8.3 eV.", "The mean index rises by 0.2399 from 656 to 486 nm, for an Abbe number of 7.5, which doesn't count, since the crystal absorbs at or near those wavelengths.", "Sunlight (AM1.5G) offers 11.7 mA/cm² above the band gap of 2.14 eV, of which a film 500 nm thick on a mirror, with no reflection at its front, absorbs 3.4 by direct transitions. With only the radiative loss of a perfect absorber with that gap, a film's efficiency would be 5.6%. With so indirect a gap a real film also absorbs with a phonon's help, as silicon does, and could be far more efficient.", "Spin–orbit coupling, which is left out, narrows the least direct gap by 0.43 eV, and may move the onsets by as much. A solar cell's efficiency could be far from this one."]}, "run_times": {"this_property": ["HSE06 single point with band energies (10 atoms, 75 k-points, bands at 7 k-points): 36 s on 16 vCPUs (Intel Xeon).", "r²SCAN single point with independent-particle optics (10 atoms, 96 k-points, 48-point k-mesh for the optics, 92 bands, k·p interpolation between the k-points): 65 s on 4 vCPUs (Intel Xeon).", "r²SCAN single point with independent-particle optics (10 atoms, 96 k-points, 1 k-point for the optics, 17 empty bands): 29 s on 4 vCPUs (Intel Xeon).", "Together these used 16 vCPU-minutes."]}}